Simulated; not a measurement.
{"formula": "CsW3Br3Cl4", "space_group": "P-31c", "property": "lattice thermal conductivity", "of": {"temperature_K": 300}, "method": {"name": "the phonons' Boltzmann equation with three-phonon, four-phonon and isotope scattering, and wave-like tunnelling between branches, on forces from r²SCAN+U+rVV10", "program": "The DFT code, phono3py 4.13 and FourPhonon 1.3, with our own scripts for the force constants", "known_error": "In our test of r²SCAN near 300 K on 44 crystals that are bonded in three dimensions, it lay typically 13% above single crystals' measured values and 50% above polycrystals', and one in ten was off by a factor of 2."}, "notes": ["The conductivity is a mean over directions, for the perfect lattice as it is at 0 K, whether or not that survives to this temperature.", "The force constants were fitted to the forces in 32 randomly displaced supercells, with Born charges found by perturbation theory with r²SCAN+U.", "The strongest bonds set the cubic forces' share, which says little of a loosely held atom.", "The carriers' medians are weighted by the heat that each mode carries, and that of the free path needn't be the product of the other two. These medians follow whichever modes still carry the heat, so more scattering can raise them.", "Branches are counted from the lowest at each wavevector.", "The phonons' mesh has 125 wavevectors, and a listed mode's share of the heat is that of all its equivalent wavevectors together. The modes nearest Γ also stand for the longer waves that the mesh misses, so their shares, and those of the lowest frequencies, depend on the mesh. The four-phonon rates are sampled at random, so the lifetime and share of a mode that is scattered mostly that way can be far off.", "Tunnelling between branches is in the conductivity, and is left out of the shares of the heat and of the medians.", "An element's sites are numbered in the order in which the structure lists them.", "Wavevectors q are in the reciprocal axes of the conventional cell.", "The values leave out spin–orbit coupling.", "The remaining notes are on the crystal's structure and ground state.", "A U works against bonds between atoms of Mo or W, and favours moments in their place. There are such bonds in this crystal, whose energy above the hull may therefore be much too high, unless the competing phases have them too.", "In our tests on five chlorides and bromides, the gap in r²SCAN with a U was up to 1.5 eV too narrow.", "With spin–orbit coupling a gap in r²SCAN+U+rVV10 is usually too narrow, so it needn't be nearer the real one than the gap without."], "caution": "Some of these results are doubtful; see the notes after them.", "values": {"conductivity_W_per_m_K": 0.29, "conductivity_by_axis_W_per_m_K": {"a": 0.31, "b": 0.31, "c": 0.27}, "isotopically_pure_conductivity_W_per_m_K": 0.3, "conductivity_in_100_nm_grains_W_per_m_K": 0.27, "conductivity_by_axis_within_one_100_nm_grain_W_per_m_K": {"a": 0.28, "b": 0.28, "c": 0.25}, "frequency_below_which_heat_is_carried_in_100_nm_grains_cm-1": {"50%": 16, "90%": 36}, "percent_of_heat_by_the_lowest_three_branches_in_100_nm_grains": 55, "lattice_thermal_diffusivity_mm2_per_s": 0.22, "isochoric_heat_capacity_MJ_per_m3_K": 1.33, "heat_carriers": {"median_free_path_nm": 12, "median_speed_km_per_s": 1.2, "median_lifetime_ps": 8.6, "percent_of_heat_capacity_that_carries_half_the_heat": 0.5}, "frequency_below_which_heat_is_carried_cm-1": {"50%": 14, "90%": 33}, "percent_of_heat_by_frequency_cm-1": {"0 to 10": 16, "10 to 20": 57, "20 to 30": 15, "30 to 40": 4, "40 to 50": 1, "50 to 60": 2, "over 60": 4}, "percent_of_heat_by_branch": {"1": 20, "2": 28, "3": 10, "4": 9, "5": 8, "6": 3, "7 to 132": 22}, "modes_that_carry_the_most_heat": [{"branch": 2, "at": "q = (1/5, 0, 1/5)", "equivalent_wavevectors": 12, "frequency_cm-1": 10, "speed_km_per_s": 1.6, "lifetime_ps": 20, "percent_of_heat": 14.5}, {"branch": 1, "at": "q = (1/5, 0, 1/5)", "equivalent_wavevectors": 12, "frequency_cm-1": 9, "speed_km_per_s": 1.3, "lifetime_ps": 15, "percent_of_heat": 7.2}, {"branch": 2, "at": "q = (1/5, 0, 0)", "equivalent_wavevectors": 6, "frequency_cm-1": 12, "speed_km_per_s": 1.4, "lifetime_ps": 20, "percent_of_heat": 6.7}, {"branch": 4, "at": "q = (1/5, 0, 0)", "equivalent_wavevectors": 6, "frequency_cm-1": 16, "speed_km_per_s": 1.8, "lifetime_ps": 10, "percent_of_heat": 5.7}, {"branch": 5, "at": "q = (1/5, 0, 1/5)", "equivalent_wavevectors": 12, "frequency_cm-1": 19, "speed_km_per_s": 1.9, "lifetime_ps": 5.8, "percent_of_heat": 5.7}, {"branch": 3, "at": "q = (1/5, 0, 2/5)", "equivalent_wavevectors": 12, "frequency_cm-1": 14, "speed_km_per_s": 1.4, "lifetime_ps": 8.6, "percent_of_heat": 3.6}, {"branch": 3, "at": "q = (0, 0, 1/5)", "equivalent_wavevectors": 2, "frequency_cm-1": 8, "speed_km_per_s": 1.8, "lifetime_ps": 27, "percent_of_heat": 2.7}, {"branch": 1, "at": "q = (1/5, 0, 2/5)", "equivalent_wavevectors": 12, "frequency_cm-1": 10, "speed_km_per_s": 0.97, "lifetime_ps": 13, "percent_of_heat": 2.6}], "heat_capacity_weighted_anharmonic_linewidth_percent_of_frequency": 3.9, "cubic_forces_at_classical_thermal_displacements_percent_of_harmonic": 15, "four_phonon_percent_of_heat_carrying_phonons_scattering": 18, "tunnelling_percent_of_conductivity": 37}, "structure": {"cell": {"a": 10.037, "c": 14.723}, "sites": [["Cs", "2b", 0, 0, 0], ["Cs", "2c", "1/3", "2/3", 0.25], ["W", "12i", 0.1824, 0.517, 0.6778], ["Br", "12i", 0.0426, 0.3522, 0.0836], ["Cl", "4f", "1/3", "2/3", 0.5421], ["Cl", "12i", 0.0454, 0.3734, 0.8212]], "relaxed_in": "r²SCAN+U+rVV10 (U = 3 eV on W)", "starting_structure": "a measured one from the Crystallography Open Database"}, "ground_state": {"method": "r²SCAN+U+rVV10", "program": "dft", "energy_above_hull_meV_per_atom": 239, "magnetic_order": "none"}, "notes_on_the_results": {"notes": ["The conductivity would be 18% higher without four-phonon scattering, and 1% higher in the relaxation-time approximation.", "Our own correction for the longest sound waves, which phono3py's mesh samples poorly, gives 12% of the conductivity.", "The grains' walls are taken to scatter every phonon. The conductivity in grains includes 0.11 W/(m K) of tunnelling, which was calculated again with the walls' scattering added to the modes' widths. The values by axis within one grain include tunnelling.", "Tunnelling isn't calculated again for the mean values without four-phonon scattering and with one isotope of each element, but is held at 0.11 W/(m K).", "By the fitted force constants, the lowest optical mode at Γ is 9 cm⁻¹, with 60% of its kinetic energy on Cs (60% on Cs1), 23% on Br and 10% on W; and the lowest mode of the waves that double the cell, at M, is 13 cm⁻¹, with 55% of its kinetic energy on W, 23% on Br and 15% on Cl (11% on Cl2). Under 40 cm⁻¹ the fit can be off by tens of cm⁻¹, and can hide a weak instability. A mode can be low because its atoms are heavy, so these shares needn't show which atom is held most loosely.", "In its harmonic spectrum, by frozen waves, a mode at Γ or on the zone's boundary is too soft, beside the calculation's noise, to be sure of its frequency or that it's real.", "The remaining notes are on the crystal's structure and ground state.", "The crystal's relaxation began in space group P31c with 44 atoms in the primitive cell, and ended within 0.03 Å of the higher symmetry of space group P-31c.", "The lowest calculated mixture of competing phases rests on the fitted energy of W, with which that metal's compounds are usually off by 0.1 eV for each of its atoms, and seldom by over 0.3. Alloys and other metal-rich compounds of W are left out in r²SCAN+U+rVV10, and one of them might lower the mixture.", "The ground state's band edges weren't searched for again with spin–orbit coupling, so its gap with that may be too wide."]}, "run_times": {"this_property": ["Drawing of randomly displaced supercells: 4 s on 4 vCPUs (Intel Xeon).", "r²SCAN+U+rVV10 single point, 34 runs: from 16 s (132 atoms, 1 k-point) to 3.0 min (220 atoms, 2 k-points) on 16 vCPUs, summing to 39 min.", "r²SCAN+U DFPT permittivity and Born charges with their ground state (44 atoms, 12 k-points, further k-points of its own for the field's response): 65 s on 16 vCPUs (AMD EPYC).", "phono3py and FourPhonon, phonon Boltzmann transport with three-phonon scattering and randomly sampled four-phonon processes, after a fit of force constants to given forces (44 atoms, 125 three-phonon q-points): 5.9 min on 16 vCPUs (AMD EPYC).", "Together these used 12 vCPU-hours."]}}